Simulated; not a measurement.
{"series": "Core levels after adsorption of AlEt3 on NHx-ended nitrides", "what_changes": "the nitride", "about": "These values are gathered from the members' own records, and the series may have further members that aren't given here. A pair of members is compared in the methods that have both. The methods disagree on it if two put it in opposite orders, each by more than any stated margin, and it's otherwise too close to tell if one is within that margin. Signs are counted likewise. A percentage is null where the mean size is within the margin. Agreement between methods doesn't show that they're right.", "quantities": [{"quantity": "Al 2p3/2 binding energy from the clean face's vacuum level, in eV", "methods_and_checks": ["Plane-wave PAW DFT in VASP 6.6.1, as the difference of total energies with and without a core hole, corrected on a surface for the hole's periodic images. Each functional takes the same structure, which r²SCAN+rVV10 in our DFT code relaxed, mostly from a learned potential's proposal. Each element's binding energies are tied to one measured line, so the functionals' agreement on their size shows little, and it's their changes between members that test them. The runs have a frozen core, and on our test molecules r²SCAN's 2p shifts of Al, Si, P and S were on average 6 to 7% larger than all-electron PySCF's, by up to 0.6 eV, and some metals' were off by as large a share or more. A small shift whose initial- and final-state parts nearly cancel can be off by a larger one. A member with unlike atoms of an element gives the sort that its note names. Unless the quantity names an element, that atom can be of another element from one member to the next, as the one that binds comes first. Outside metals each face has its own zero, its vacuum level, so a change of binding energy between faces includes that of their potentials, and spectra wouldn't show it as it stands. Members can differ in their site and coverage, and their own records have the known errors."], "members": [{"member": "AlN(0001), with NH₂ on three in four of the top Al atoms and NH₃ on the rest", "note": "2p3/2 of Al in AlEt3, bonded to 3 C, and to N of the surface; its own record has a doubt; its sort is unchecked against measurements", "r²SCAN": 76.12, "HSE06": 76.06, "PBEsol": 76.06}, {"member": "β-Si₃N₄(0001) with 6.0 NH₂ and 6.0 NH per nm²", "note": "2p3/2 of Al in AlEt3, bonded to 3 C, and to N of the surface; its sort is unchecked against measurements", "r²SCAN": 75.78, "HSE06": 75.69, "PBEsol": 75.7}], "agreement": {"margin": 0.1, "all methods": {"on_each_member's_sign": {"agree": 2, "disagree": 0}, "on_each_pair's_order": {"agree": 1, "disagree": 0}}, "HSE06 against r²SCAN": {"on_each_member's_sign": {"agree": 2, "disagree": 0}, "on_each_pair's_order": {"agree": 1, "disagree": 0}, "mean_difference": -0.075, "mean_absolute_difference_as_percent_of_the_mean_size": 0.1, "mean_absolute_difference_in_changes_between_members_as_percent_of_their_mean_size": 8.8}, "PBEsol against r²SCAN": {"on_each_member's_sign": {"agree": 2, "disagree": 0}, "on_each_pair's_order": {"agree": 1, "disagree": 0}, "mean_difference": -0.07, "mean_absolute_difference_as_percent_of_the_mean_size": 0.1, "mean_absolute_difference_in_changes_between_members_as_percent_of_their_mean_size": 5.9}}}, {"quantity": "shift from free AlEt3's Al bonded to 3 C, in eV", "methods_and_checks": ["Plane-wave PAW DFT in VASP 6.6.1, as the difference of total energies with and without a core hole, corrected on a surface for the hole's periodic images. Each functional takes the same structure, which r²SCAN+rVV10 in our DFT code relaxed, mostly from a learned potential's proposal. Each element's binding energies are tied to one measured line, so the functionals' agreement on their size shows little, and it's their changes between members that test them. The runs have a frozen core, and on our test molecules r²SCAN's 2p shifts of Al, Si, P and S were on average 6 to 7% larger than all-electron PySCF's, by up to 0.6 eV, and some metals' were off by as large a share or more. A small shift whose initial- and final-state parts nearly cancel can be off by a larger one. A member with unlike atoms of an element gives the sort that its note names. Unless the quantity names an element, that atom can be of another element from one member to the next, as the one that binds comes first. Outside metals each face has its own zero, its vacuum level, so a change of binding energy between faces includes that of their potentials, and spectra wouldn't show it as it stands. Members can differ in their site and coverage, and their own records have the known errors."], "members": [{"member": "AlN(0001), with NH₂ on three in four of the top Al atoms and NH₃ on the rest", "note": "2p3/2 of Al in AlEt3, bonded to 3 C, and to N of the surface; counted from free AlEt3's Al bonded to 3 C; its own record has a doubt; its sort is unchecked against measurements", "r²SCAN": -2.78, "HSE06": -2.81, "PBEsol": -2.81}, {"member": "β-Si₃N₄(0001) with 6.0 NH₂ and 6.0 NH per nm²", "note": "2p3/2 of Al in AlEt3, bonded to 3 C, and to N of the surface; counted from free AlEt3's Al bonded to 3 C; its sort is unchecked against measurements", "r²SCAN": -3.13, "HSE06": -3.18, "PBEsol": -3.17}, {"member": "TiN(111), with a full layer of NH in the places of the next N", "note": "2p3/2 of Al in AlEt3, bonded to 3 C, and to N of the surface; counted from free AlEt3's Al bonded to 3 C; its own record has a doubt; its sort is unchecked against measurements. With a hole in every cell the work function is under 2 eV, so the species probably draws too many electrons.", "r²SCAN": -3.94, "RPBE": -3.98, "PBEsol": -3.93}], "agreement": {"margin": 0.1, "all methods": {"on_each_member's_sign": {"agree": 3, "disagree": 0}, "on_each_pair's_order": {"agree": 3, "disagree": 0}}, "PBEsol against r²SCAN": {"on_each_member's_sign": {"agree": 3, "disagree": 0}, "on_each_pair's_order": {"agree": 3, "disagree": 0}, "mean_difference": -0.02, "mean_absolute_difference_as_percent_of_the_mean_size": 0.8, "mean_absolute_difference_in_changes_between_members_as_percent_of_their_mean_size": 4.3}, "HSE06 against r²SCAN": {"on_each_member's_sign": {"agree": 2, "disagree": 0}, "on_each_pair's_order": {"agree": 1, "disagree": 0}, "mean_difference": -0.04, "mean_absolute_difference_as_percent_of_the_mean_size": 1.4, "mean_absolute_difference_in_changes_between_members_as_percent_of_their_mean_size": 5.7}}}, {"quantity": "C 1s binding energy from the clean face's vacuum level, in eV", "methods_and_checks": ["Plane-wave PAW DFT in VASP 6.6.1, as the difference of total energies with and without a core hole, corrected on a surface for the hole's periodic images. Each functional takes the same structure, which r²SCAN+rVV10 in our DFT code relaxed, mostly from a learned potential's proposal. Each element's binding energies are tied to one measured line, so the functionals' agreement on their size shows little, and it's their changes between members that test them. The runs have a frozen core, and on our test molecules r²SCAN's 2p shifts of Al, Si, P and S were on average 6 to 7% larger than all-electron PySCF's, by up to 0.6 eV, and some metals' were off by as large a share or more. A small shift whose initial- and final-state parts nearly cancel can be off by a larger one. A member with unlike atoms of an element gives the sort that its note names. Unless the quantity names an element, that atom can be of another element from one member to the next, as the one that binds comes first. Outside metals each face has its own zero, its vacuum level, so a change of binding energy between faces includes that of their potentials, and spectra wouldn't show it as it stands. Members can differ in their site and coverage, and their own records have the known errors."], "members": [{"member": "AlN(0001), with NH₂ on three in four of the top Al atoms and NH₃ on the rest", "note": "1s of C in AlEt3, bonded to 2 H, C and Al; its own record has a doubt; its sort is unchecked against measurements", "r²SCAN": 287.05, "HSE06": 287.08, "PBEsol": 287.19}, {"member": "β-Si₃N₄(0001) with 6.0 NH₂ and 6.0 NH per nm²", "note": "1s of C in AlEt3, bonded to 2 H, C and Al; its sort is unchecked against measurements", "r²SCAN": 286.98, "HSE06": 287.0, "PBEsol": 287.1}], "agreement": {"margin": 0.1, "all methods": {"on_each_member's_sign": {"agree": 2, "disagree": 0}, "on_each_pair's_order": {"agree": 0, "disagree": 0, "too_close_to_tell": 1}}, "HSE06 against r²SCAN": {"on_each_member's_sign": {"agree": 2, "disagree": 0}, "on_each_pair's_order": {"agree": 0, "disagree": 0, "too_close_to_tell": 1}, "mean_difference": 0.025, "mean_absolute_difference_as_percent_of_the_mean_size": 0.0, "mean_absolute_difference_in_changes_between_members_as_percent_of_their_mean_size": null}, "PBEsol against r²SCAN": {"on_each_member's_sign": {"agree": 2, "disagree": 0}, "on_each_pair's_order": {"agree": 0, "disagree": 0, "too_close_to_tell": 1}, "mean_difference": 0.13, "mean_absolute_difference_as_percent_of_the_mean_size": 0.0, "mean_absolute_difference_in_changes_between_members_as_percent_of_their_mean_size": null}}}, {"quantity": "shift from free AlEt3's C bonded to 2 H, C and Al, in eV", "methods_and_checks": ["Plane-wave PAW DFT in VASP 6.6.1, as the difference of total energies with and without a core hole, corrected on a surface for the hole's periodic images. Each functional takes the same structure, which r²SCAN+rVV10 in our DFT code relaxed, mostly from a learned potential's proposal. Each element's binding energies are tied to one measured line, so the functionals' agreement on their size shows little, and it's their changes between members that test them. The runs have a frozen core, and on our test molecules r²SCAN's 2p shifts of Al, Si, P and S were on average 6 to 7% larger than all-electron PySCF's, by up to 0.6 eV, and some metals' were off by as large a share or more. A small shift whose initial- and final-state parts nearly cancel can be off by a larger one. A member with unlike atoms of an element gives the sort that its note names. Unless the quantity names an element, that atom can be of another element from one member to the next, as the one that binds comes first. Outside metals each face has its own zero, its vacuum level, so a change of binding energy between faces includes that of their potentials, and spectra wouldn't show it as it stands. Members can differ in their site and coverage, and their own records have the known errors."], "members": [{"member": "AlN(0001), with NH₂ on three in four of the top Al atoms and NH₃ on the rest", "note": "1s of C in AlEt3, bonded to 2 H, C and Al; counted from free AlEt3's C bonded to 2 H, C and Al; its own record has a doubt; its sort is unchecked against measurements", "r²SCAN": -2.31, "HSE06": -2.32, "PBEsol": -2.29}, {"member": "β-Si₃N₄(0001) with 6.0 NH₂ and 6.0 NH per nm²", "note": "1s of C in AlEt3, bonded to 2 H, C and Al; counted from free AlEt3's C bonded to 2 H, C and Al; its sort is unchecked against measurements", "r²SCAN": -2.38, "HSE06": -2.4, "PBEsol": -2.38}, {"member": "TiN(111), with a full layer of NH in the places of the next N", "note": "1s of C in AlEt3, bonded to 2 H, C and Al; counted from free AlEt3's C bonded to 2 H, C and Al; its own record has a doubt; its sort is unchecked against measurements. With a hole in every cell the work function is under 2 eV, so the species probably draws too many electrons.", "r²SCAN": -3.16, "RPBE": -3.16, "PBEsol": -3.1}], "agreement": {"margin": 0.1, "all methods": {"on_each_member's_sign": {"agree": 3, "disagree": 0}, "on_each_pair's_order": {"agree": 2, "disagree": 0, "too_close_to_tell": 1}}, "PBEsol against r²SCAN": {"on_each_member's_sign": {"agree": 3, "disagree": 0}, "on_each_pair's_order": {"agree": 2, "disagree": 0, "too_close_to_tell": 1}, "mean_difference": 0.0267, "mean_absolute_difference_as_percent_of_the_mean_size": 1.0, "mean_absolute_difference_in_changes_between_members_as_percent_of_their_mean_size": 7.1}, "HSE06 against r²SCAN": {"on_each_member's_sign": {"agree": 2, "disagree": 0}, "on_each_pair's_order": {"agree": 0, "disagree": 0, "too_close_to_tell": 1}, "mean_difference": -0.015, "mean_absolute_difference_as_percent_of_the_mean_size": 0.6, "mean_absolute_difference_in_changes_between_members_as_percent_of_their_mean_size": null}}}, {"quantity": "shift from free AlEt3's C bonded to 3 H and C, in eV", "methods_and_checks": ["Plane-wave PAW DFT in VASP 6.6.1, as the difference of total energies with and without a core hole, corrected on a surface for the hole's periodic images. Each functional takes the same structure, which r²SCAN+rVV10 in our DFT code relaxed, mostly from a learned potential's proposal. Each element's binding energies are tied to one measured line, so the functionals' agreement on their size shows little, and it's their changes between members that test them. The runs have a frozen core, and on our test molecules r²SCAN's 2p shifts of Al, Si, P and S were on average 6 to 7% larger than all-electron PySCF's, by up to 0.6 eV, and some metals' were off by as large a share or more. A small shift whose initial- and final-state parts nearly cancel can be off by a larger one. A member with unlike atoms of an element gives the sort that its note names. Unless the quantity names an element, that atom can be of another element from one member to the next, as the one that binds comes first. Outside metals each face has its own zero, its vacuum level, so a change of binding energy between faces includes that of their potentials, and spectra wouldn't show it as it stands. Members can differ in their site and coverage, and their own records have the known errors."], "members": [{"member": "AlN(0001), with NH₂ on three in four of the top Al atoms and NH₃ on the rest", "note": "1s of C in AlEt3, bonded to 3 H and C; counted from free AlEt3's C bonded to 3 H and C; its own record has a doubt; its sort is unchecked against measurements", "r²SCAN": -2.13, "HSE06": -2.13, "PBEsol": -2.13}, {"member": "β-Si₃N₄(0001) with 6.0 NH₂ and 6.0 NH per nm²", "note": "1s of C in AlEt3, bonded to 3 H and C; counted from free AlEt3's C bonded to 3 H and C; its sort is unchecked against measurements", "r²SCAN": -2.07, "HSE06": -2.08, "PBEsol": -2.08}, {"member": "TiN(111), with a full layer of NH in the places of the next N", "note": "1s of C in AlEt3, bonded to 3 H and C; counted from free AlEt3's C bonded to 3 H and C; its own record has a doubt; its sort is unchecked against measurements. With a hole in every cell the work function is under 2 eV, so the species probably draws too many electrons.", "r²SCAN": -2.87, "RPBE": -2.87, "PBEsol": -2.8}], "agreement": {"margin": 0.1, "all methods": {"on_each_member's_sign": {"agree": 3, "disagree": 0}, "on_each_pair's_order": {"agree": 2, "disagree": 0, "too_close_to_tell": 1}}, "PBEsol against r²SCAN": {"on_each_member's_sign": {"agree": 3, "disagree": 0}, "on_each_pair's_order": {"agree": 2, "disagree": 0, "too_close_to_tell": 1}, "mean_difference": 0.02, "mean_absolute_difference_as_percent_of_the_mean_size": 1.1, "mean_absolute_difference_in_changes_between_members_as_percent_of_their_mean_size": 10.0}, "HSE06 against r²SCAN": {"on_each_member's_sign": {"agree": 2, "disagree": 0}, "on_each_pair's_order": {"agree": 0, "disagree": 0, "too_close_to_tell": 1}, "mean_difference": -0.005, "mean_absolute_difference_as_percent_of_the_mean_size": 0.2, "mean_absolute_difference_in_changes_between_members_as_percent_of_their_mean_size": null}}}, {"quantity": "shift from the substrate's own line, of a surface atom that the species has changed, in eV", "methods_and_checks": ["Plane-wave PAW DFT in VASP 6.6.1, as the difference of total energies with and without a core hole, corrected on a surface for the hole's periodic images. Each functional takes the same structure, which r²SCAN+rVV10 in our DFT code relaxed, mostly from a learned potential's proposal. Each element's binding energies are tied to one measured line, so the functionals' agreement on their size shows little, and it's their changes between members that test them. The runs have a frozen core, and on our test molecules r²SCAN's 2p shifts of Al, Si, P and S were on average 6 to 7% larger than all-electron PySCF's, by up to 0.6 eV, and some metals' were off by as large a share or more. A small shift whose initial- and final-state parts nearly cancel can be off by a larger one. A member with unlike atoms of an element gives the sort that its note names. Unless the quantity names an element, that atom can be of another element from one member to the next, as the one that binds comes first. Outside metals each face has its own zero, its vacuum level, so a change of binding energy between faces includes that of their potentials, and spectra wouldn't show it as it stands. Members can differ in their site and coverage, and their own records have the known errors."], "members": [{"member": "AlN(0001), with NH₂ on three in four of the top Al atoms and NH₃ on the rest", "note": "1s of surface N bonded to 2 H and Al, and to Al of the species; its own record has a doubt; its sort is unchecked against measurements. Its polar slab has a field that, by a PBEsol test of one ending, lowers the top's lines against the substrate's own by roughly 0.55 eV, which can be most of a shift.", "r²SCAN": 1.22, "HSE06": 1.17, "PBEsol": 1.06}, {"member": "β-Si₃N₄(0001) with 6.0 NH₂ and 6.0 NH per nm²", "note": "1s of surface N bonded to 2 H and Si, and to Al of the species; its sort is unchecked against measurements", "r²SCAN": 2.26, "HSE06": 2.26, "PBEsol": 2.06}, {"member": "TiN(111), with a full layer of NH in the places of the next N", "note": "1s of surface N bonded to H and 3 Ti, and to Al of the species; its sort is unchecked against measurements", "r²SCAN": -0.27, "RPBE": -0.33, "PBEsol": -0.39}], "agreement": {"margin": 0.1, "all methods": {"on_each_member's_sign": {"agree": 3, "disagree": 0}, "on_each_pair's_order": {"agree": 3, "disagree": 0}}, "PBEsol against r²SCAN": {"on_each_member's_sign": {"agree": 3, "disagree": 0}, "on_each_pair's_order": {"agree": 3, "disagree": 0}, "mean_difference": -0.16, "mean_absolute_difference_as_percent_of_the_mean_size": 12.8, "mean_absolute_difference_in_changes_between_members_as_percent_of_their_mean_size": 3.2}, "HSE06 against r²SCAN": {"on_each_member's_sign": {"agree": 2, "disagree": 0}, "on_each_pair's_order": {"agree": 1, "disagree": 0}, "mean_difference": -0.025, "mean_absolute_difference_as_percent_of_the_mean_size": 1.4, "mean_absolute_difference_in_changes_between_members_as_percent_of_their_mean_size": 4.8}}}]}